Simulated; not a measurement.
{"formula": "Ba4InNb3O12", "space_group": "Im-3m", "property": "plasma frequency and Fermi velocity", "method": {"name": "r²SCAN", "program": "The DFT code and BoltzTraP2 26.3.1", "known_error": "In our tests on 28 metals, its plasma frequencies missed the measured ones by 13% in the median and were mostly too high, most of all in the magnets Fe and FeSn, at 1.7 and 2.6 times the measured."}, "notes": ["BoltzTraP2 interpolated the bands from 35 irreducible k-points. The sums over the Fermi surface are at 300 K, without spin–orbit coupling. The plasma frequency is Drude's, unscreened. All electrons are taken to have one mean free path λ, which isn't calculated. Correlations that make electrons heavier are left out.", "These are the figures of the magnetic order that is given, and can change much with that order.", "The remaining notes are on the crystal's structure and ground state.", "Without a U, r²SCAN can turn an insulating oxide or halide with moments into a metal.", "r²SCAN can give a metal moments that are too large, or that the real one lacks, and can choose the wrong order."], "caution": "The crystal's structure or ground state is in some doubt; see the notes after the results.", "values": {"plasma_frequency_eV": 1.66, "rms_fermi_velocity_1e5_m_per_s": 2.29, "resistivity_times_mean_free_path_1e-16_ohm_m2": 43.4, "spin_polarisation_of_current_percent": 100}, "structure": {"cell": {"a": 8.266}, "sites": [["Ba", "8c", 0.25, 0.25, 0.25], ["In", "2a", 0, 0, 0], ["Nb", "6b", 0, 0.5, 0.5], ["O", "12d", 0.25, 0, 0.5], ["O", "12e", 0.2597, 0, 0]], "relaxed_in": "r²SCAN", "starting_structure": "a calculated one from the Alexandria database"}, "ground_state": {"method": "r²SCAN", "program": "dft", "energy_above_hull_meV_per_atom": 67, "magnetic_order": "ferromagnetic"}, "notes_on_the_results": {"notes": ["The mean plasma frequency is 1.66 eV for the majority spin and 0.02 eV for the minority spin, which add in squares. In these sums the two spins have 0.29 and 0.00 states per eV and atom. With one relaxation time, the current's spin polarisation is 100%, in favour of the majority spin.", "The remaining notes are on the crystal's structure and ground state.", "The Nb ions lie on a symmetry axis and, by a rough count from the net moment, may have their d level partly filled, and no run started from a Jahn–Teller distortion that alternates from ion to ion. So r²SCAN could have missed a gap that needs such a distortion, or an order of the orbitals or charges.", "The ground state's Fermi level lies about 0.6 eV above a gap of about 2.9 eV, with 2 electrons between them for every 20 atoms."]}, "run_times": {"this_property": ["r²SCAN single point with band energies, 3 runs (20 atoms, 8×8×8 k-mesh, spin-polarised): from 15 s (bands at 20 k-points) to 61 s (bands at 320 k-points) on 16 vCPUs (AMD EPYC), summing to 91 s.", "BoltzTraP2, band interpolation and Boltzmann transport, 2 runs (20 atoms, 6 bands): 3 s (20 irreducible k-points) and 3 s (35 irreducible k-points) on 4 vCPUs (AMD EPYC).", "Together these used 25 vCPU-minutes."]}}